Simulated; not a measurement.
{"formula": "CsYCdSe3", "space_group": "Cmcm", "property": "Seebeck coefficient against doping and temperature", "of": {"carriers": "holes"}, "method": {"name": "Boltzmann equation at a constant relaxation time, on HSE06's bands with spin–orbit coupling, as our own script fitted them to its levels and r²SCAN's", "program": "The DFT code and BoltzTraP2 26.3.1", "known_error": "In our only tests with gaps over 1 eV in r²SCAN, on three oxides and TiCoSb, whose gaps reach 2.2 eV, it fell short of all 14 measured coefficients, typically by a third. Our checks add no k-points between the lines that a note describes, so a value can occasionally be off by several times what they show, above all where many bands cross near an edge, as in a supercell."}, "notes": ["Each mass is that of one parabolic band with as many holes and the same conductivity or Seebeck coefficient.", "The values without an axis are for grains of all orientations side by side.", "While one sign of carrier conducts, the coefficient depends on how the relaxation time changes with energy, and not on its length. The second set of values has scattering in proportion to the density of states, which in doped crystals missed measurements by more, nearly always falling short, and sometimes had the wrong sign.", "The highest power factor is sought among the dopings of 10¹⁷ to 10²¹ per cm³ that give the coefficient the carriers' own sign, and leave the Fermi level within 0.5 eV of the gap.", "Doping only moves the Fermi level in the static crystal's bands, which is crude at 10²¹ per cm³. Phonon drag and polarons are left out, and whether the crystal can be so doped or so heated isn't calculated.", "The remaining notes are on the crystal's structure and ground state.", "The gap in r²SCAN+rVV10 is typically 20 to 30% too narrow, by our tests."], "values": {"net_doping_per_cm3": [1e+18, 1e+19, 1e+20, 1e+21], "seebeck_coefficient_microvolt_per_K": {"300 K": [484, 292, 137, 37], "600 K": [605, 408, 223, 73], "900 K": [667, 470, 277, 110]}, "seebeck_coefficient_with_scattering_by_density_of_states_microvolt_per_K": {"300 K": [402, 210, 61, 7], "600 K": [515, 319, 140, 21], "900 K": [583, 386, 196, 45]}, "seebeck_coefficient_by_axis_microvolt_per_K": {"a": {"300 K": [475, 282, 125, 39], "600 K": [594, 398, 214, 81], "900 K": [666, 468, 277, 124]}, "b": {"300 K": [498, 306, 152, 43], "600 K": [621, 424, 237, 76], "900 K": [676, 478, 284, 103]}, "c": {"300 K": [501, 310, 156, 32], "600 K": [618, 421, 232, 60], "900 K": [666, 468, 273, 87]}}, "conductivity_over_relaxation_time_1e18_per_ohm_m_s": {"300 K": [0.036, 0.35, 3.0, 19], "600 K": [0.027, 0.27, 2.5, 17], "900 K": [0.022, 0.21, 2.1, 15]}, "conductivity_over_relaxation_time_by_axis_1e18_per_ohm_m_s": {"a": {"300 K": [0.069, 0.67, 5.3, 30], "600 K": [0.047, 0.47, 4.2, 27], "900 K": [0.036, 0.36, 3.4, 25]}, "b": {"300 K": [0.011, 0.11, 0.98, 7.9], "600 K": [0.0093, 0.092, 0.89, 6.9], "900 K": [0.0078, 0.078, 0.76, 5.9]}, "c": {"300 K": [0.029, 0.28, 2.7, 20], "600 K": [0.025, 0.25, 2.4, 17], "900 K": [0.02, 0.2, 2.0, 14]}}, "fermi_level_below_the_valence_band_top_eV": {"300 K": [-0.08, -0.01, 0.07, 0.24], "600 K": [-0.23, -0.11, 0.02, 0.22], "900 K": [-0.41, -0.23, -0.04, 0.2]}, "conductivity_mass_in_electron_masses": {"300 K": [0.77, 0.79, 0.94, 1.5], "600 K": [1.0, 1.0, 1.1, 1.6], "900 K": [1.3, 1.3, 1.4, 1.9]}, "seebeck_mass_in_electron_masses": {"300 K": [0.93, 0.95, 1.2, 1.2], "600 K": [1.2, 1.2, 1.3, 1.3], "900 K": [1.3, 1.3, 1.3, 1.3]}, "highest_power_factor_over_relaxation_time_1e10_W_per_m_K2_s": {"300 K": 6.0, "600 K": 14, "900 K": 21}, "doping_at_that_power_factor_per_cm3": {"300 K": 2e+20, "600 K": 3e+20, "900 K": 4e+20}, "seebeck_coefficient_at_that_power_factor_microvolt_per_K": {"300 K": 106, "600 K": 153, "900 K": 168}, "gap_of_these_bands_eV": 3.02}, "structure": {"cell": {"a": 4.247, "b": 15.82, "c": 11.094}, "sites": [["Cs", "4c", 0, 0.2571, 0.25], ["Y", "4a", 0, 0, 0], ["Cd", "4c", 0, 0.5431, 0.25], ["Se", "4c", 0, 0.9407, 0.25], ["Se", "8f", 0, 0.379, 0.5444]], "relaxed_in": "r²SCAN+rVV10", "starting_structure": "a measured one from the Crystallography Open Database"}, "ground_state": {"method": "r²SCAN+rVV10", "program": "dft", "energy_above_hull_meV_per_atom": 0, "magnetic_order": "none"}, "notes_on_the_results": {"notes": ["The bands are r²SCAN's, corrected by a fit to HSE06's own levels at 36 k-points. Near the edges the fit misses a point that is left out of it by about 4 meV, on average.", "The bands have a gap of 3.02 eV, against a gap of 2.59 eV in r²SCAN with spin–orbit coupling.", "Within 0.3 eV of their top, the valence bands have maxima at Γ (one valley) and at Γ (one valley, 0.09 eV lower).", "The sums count the calculated bands' states within 1.2 eV of the band edges, with BoltzTraP2's limit on the Fermi function's argument (fd._FD_XMAX) set to 60. For the second set, our script finds the mean squared velocity at each energy in bins of 0.005 meV, on up to eight randomly shifted k-meshes.", "BoltzTraP2 interpolated the bands from 204 k-points that symmetry leaves distinct, and misses further points near the edges by about 2 meV. The crystal's lattice planes lie up to 11.1 Å apart, so each k-point near a band edge was put on a line of 12 across the zone, at right angles to those planes. As a check, the sums were repeated with lines of half as many, and with a Fourier series that is smoother from one line to the next, each time with other random shifts. That changes the given tables of Seebeck coefficients and conductivities by 4% or less, with a coefficient's size taken as at least 86 μV/K and at most 500."]}, "run_times": {"this_property": ["r²SCAN single point, 2 runs (12 atoms): 15 s (24 k-points) and 19 s (120 k-points) on 4 vCPUs (AMD EPYC).", "r²SCAN single point with band energies (12 atoms, 24 k-points, bands at 49 k-points): 9 s on 16 vCPUs (Intel Xeon).", "r²SCAN single point with band energies (12 atoms, 24 k-points, bands at 8 k-points): 12 s on 4 vCPUs (AMD EPYC).", "r²SCAN+SOC single point with band energies, 5 runs (12 atoms, 24 k-points): from 8 s (bands at 6 k-points) to 47 s (bands at 50 k-points) on 16 vCPUs, summing to 2.1 min.", "Gaussian-process model of a hybrid's correction to the bands, 3 runs: 1 s each on 4 vCPUs (AMD EPYC), summing to 3 s.", "HSE06+SOC single point with band energies, 3 runs (12 atoms, 12 k-points, light settings): from 1.9 min (bands at 9 k-points) to 3.3 min (bands at 12 k-points) on 32 vCPUs (Intel Xeon), summing to 7.5 min.", "r²SCAN+SOC single point with band energies, 2 runs (12 atoms, 24 k-points): 77 s (bands at 58 k-points) and 98 s (bands at 59 k-points) on 16 vCPUs (Intel Xeon).", "BoltzTraP2, band interpolation and Boltzmann transport, 3 runs (12 atoms, 13 bands): from 11 s (152 irreducible k-points) to 12 s (204 irreducible k-points) on 4 vCPUs (Intel Xeon), summing to 34 s.", "BoltzTraP2, band interpolation and search for valleys (12 atoms, 13 bands, 93 irreducible k-points): 2 s on 4 vCPUs (Intel Xeon).", "Together these used 5.4 vCPU-hours."]}}